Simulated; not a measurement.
{"material": "amorphous Hf₀.₈Al₀.₂O₁.₃₈N₀.₃₅ on 4H-SiC", "family": "amorphous insulators on GaN and silicon carbide", "design": {"channel": "4H-SiC", "host": "Hf", "guest": "Al", "share": 0.2, "nitrogen": 0.2}, "what": "one cell of amorphous Hf₀.₈Al₀.₂O₁.₃₈N₀.₃₅", "formula": "Al8Hf32N14O55", "method": "Quenched from the melt with the learned potential PET-MAD, which also gave the vibrations, and relaxed with its cell in r²SCAN (our DFT code). The gap with vibrations is from one snapshot, so its difference from the gap at rest is noisy. A gap is at Γ. It passes over one filled level for every 20 anions, and up to as many empty ones that are spread over fewer than ten atoms. The optical permittivity is from r²SCAN in VASP.", "check_against_measurements": {"summary": "Barriers for holes were compared with 18 photoemission values from three groups, mostly of simple oxides on GaN. A change of insulator within one group's values was 0.63 eV off, against 1.03 eV for predicting no change, but among the metal oxides alone it was hardly better than predicting no change. Barriers for electrons failed the same check (1.6 eV off, no better than no change), and oxynitrides, the interface's own dipole and the other properties are unchecked.", "properties": {"barrier for holes": {"bar": "missed, with an error in a change of 0.63 eV, where 0.5 was allowed and predicting no change gives 1.03", "least_change_taken_as_resolved": "0.65 eV"}}, "failed": {"barrier for electrons": "an error in a change of 1.63 eV, against a bar of 0.50 and 1.60 for predicting no change"}}, "known_limit": "Against 12 measured cases on GaN and SiC, ten of this method's conduction edges were within about 0.8 eV, as often high as low. MgO's was about 3 eV too low, and that of an oxide of Al and Ti 1.5 eV too high. So a change in the barrier for electrons between insulators was no better than predicting none.", "caveats": ["By our own rule, a cell is partly crystallised if its cations' strongest Bragg peak is over half a perfect crystal's. Glassy ones have 0.15 to 0.4 of it, and some lie between.", "The hybrid's gaps of these glasses can miss those of real films by about 2 eV either way. Silica's is 9.9 eV against a measured 8.9 (Afanas'ev and Stesmans, 2000), and MgO's barriers on GaN are 2.3 eV for holes and 0.1 for electrons, against a measured 1.2 and 2.8 (Supardan and colleagues, 2019)."], "quench_ps": 14.1, "partly_crystallised": false, "density_g_cm3": 8.421, "optical_permittivity_zz": 4.451, "gap_ev": {"r2scan": 3.586, "hse06": 4.452, "dielectric_dependent_pbe0": 4.993, "dielectric_dependent_pbe0_with_vibrations": 5.019}, "cations": {"Al": {"anions_around": 4.5, "median_bond_angstrom": 1.812}, "Hf": {"anions_around": 6.156, "median_bond_angstrom": 2.121}}, "largest_force_left_ev_angstrom": 0.049, "structure_from_learned_potential": {"lattice_angstrom": [[11.137, 0.0, 0.0], [0.0, 11.137, 0.0], [0.0, 0.0, 11.137]], "sites_fractional": [["Hf", 0.898, 0.4064, 0.4984], ["O", 0.9236, 0.9553, 0.4132], ["N", 0.7372, 0.3558, 0.5743], ["Hf", 0.1806, 0.4312, 0.1024], ["Hf", 0.8117, 0.6428, 0.3708], ["Hf", 0.0006, 0.71, 0.1479], ["O", 0.0627, 0.4516, 0.3942], ["Hf", 0.4466, 0.3075, 0.205], ["Hf", 0.7585, 0.4206, 0.75], ["O", 0.4393, 0.5742, 0.4651], ["Al", 0.1141, 0.3029, 0.3761], ["N", 0.763, 0.4692, 0.3722], ["O", 0.2937, 0.5637, 0.9863], ["Hf", 0.7822, 0.9884, 0.0601], ["Hf", 0.3212, 0.1212, 0.9446], ["Hf", 0.605, 0.4687, 0.4987], ["Hf", 0.9731, 0.8553, 0.5638], ["O", 0.165, 0.5714, 0.573], ["Hf", 0.7426, 0.9691, 0.7503], ["O", 0.3947, 0.1018, 0.5528], ["O", 0.6341, 0.2742, 0.7787], ["O", 0.2947, 0.9554, 0.6814], ["O", 0.081, 0.1624, 0.2923], ["Hf", 0.6125, 0.2591, 0.9649], ["O", 0.2656, 0.7108, 0.7616], ["O", 0.6161, 0.3679, 0.1286], ["Al", 0.2564, 0.5695, 0.8366], ["O", 0.1184, 0.7708, 0.4771], ["O", 0.6575, 0.8497, 0.0742], ["N", 0.0674, 0.9902, 0.6431], ["N", 0.7822, 0.8538, 0.5899], ["O", 0.4822, 0.3258, 0.565], ["O", 0.4074, 0.9665, 0.9216], ["O", 0.8946, 0.9731, 0.8702], ["Hf", 0.2828, 0.7306, 0.0948], ["O", 0.748, 0.1672, 0.036], ["O", 0.5498, 0.8991, 0.4433], ["N", 0.9671, 0.639, 0.9744], ["O", 0.3929, 0.2213, 0.8128], ["Hf", 0.551, 0.8546, 0.9185], ["O", 0.4494, 0.7227, 0.0038], ["O", 0.7754, 0.0049, 0.2385], ["N", 0.829, 0.1261, 0.6937], ["Hf", 0.844, 0.5283, 0.0318], ["Hf", 0.2281, 0.8507, 0.3595], ["O", 0.9891, 0.25, 0.8867], ["N", 0.9226, 0.6045, 0.5327], ["Hf", 0.0033, 0.5813, 0.7], ["O", 0.7806, 0.374, 0.9382], ["Al", 0.0678, 0.6076, 0.4447], ["O", 0.9358, 0.4088, 0.6827], ["O", 0.9688, 0.2472, 0.4546], ["Al", 0.7028, 0.3581, 0.2677], ["O", 0.3591, 0.7926, 0.5038], ["O", 0.7372, 0.1141, 0.4397], ["Hf", 0.4584, 0.9329, 0.5995], ["N", 0.8285, 0.6358, 0.1799], ["O", 0.9293, 0.8618, 0.0601], ["O", 0.5609, 0.3392, 0.3481], ["O", 0.6489, 0.0149, 0.9097], ["N", 0.3623, 0.7804, 0.2557], ["O", 0.3824, 0.4633, 0.1597], ["Hf", 0.7305, 0.9317, 0.4152], ["O", 0.6954, 0.7817, 0.3092], ["O", 0.3534, 0.5044, 0.7279], ["O", 0.234, 0.2553, 0.4764], ["O", 0.9577, 0.0906, 0.1058], ["O", 0.6704, 0.6052, 0.0122], ["Hf", 0.5011, 0.5485, 0.0468], ["Hf", 0.326, 0.6357, 0.5966], ["Hf", 0.9091, 0.2615, 0.0499], ["Hf", 0.5016, 0.7281, 0.3648], ["N", 0.0181, 0.7695, 0.7392], ["O", 0.6556, 0.6514, 0.493], ["Al", 0.3961, 0.2325, 0.4667], ["Hf", 0.1731, 0.8741, 0.7892], ["O", 0.2156, 0.3088, 0.9663], ["Al", 0.123, 0.3237, 0.8357], ["O", 0.1739, 0.8174, 0.9766], ["Hf", 0.9928, 0.1037, 0.773], ["O", 0.5134, 0.4171, 0.922], ["O", 0.3914, 0.1746, 0.3163], ["O", 0.8285, 0.5994, 0.7724], ["Al", 0.6829, 0.7092, 0.1495], ["Hf", 0.4708, 0.3688, 0.7465], ["O", 0.2413, 0.0719, 0.1222], ["Hf", 0.6817, 0.6965, 0.68], ["O", 0.226, 0.0212, 0.3996], ["N", 0.1495, 0.036, 0.8922], ["O", 0.5206, 0.7959, 0.7121], ["O", 0.126, 0.4825, 0.81], ["O", 0.1303, 0.8512, 0.2012], ["O", 0.1407, 0.2184, 0.7127], ["O", 0.5963, 0.0355, 0.6606], ["Hf", 0.0965, 0.9774, 0.058], ["O", 0.2288, 0.3132, 0.2368], ["O", 0.8254, 0.2632, 0.2354], ["O", 0.5578, 0.6282, 0.2152], ["Hf", 0.6912, 0.184, 0.5997], ["Hf", 0.2105, 0.0993, 0.5872], ["Al", 0.2378, 0.1343, 0.2708], ["N", 0.7194, 0.7986, 0.8349], ["N", 0.9943, 0.4139, 0.0952], ["O", 0.989, 0.6796, 0.3261], ["Hf", 0.8978, 0.776, 0.8801], ["O", 0.4611, 0.2005, 0.0564], ["N", 0.6089, 0.5173, 0.6912], ["O", 0.1613, 0.6124, 0.1619], ["Hf", 0.9055, 0.1233, 0.3234]]}, "structure_after_r2scan": {"lattice_angstrom": [[11.1, 0.024, -0.044], [0.024, 11.242, -0.096], [-0.044, -0.096, 11.069]], "sites_fractional": [["Hf", 0.8988, 0.406, 0.4988], ["O", 0.9239, 0.956, 0.4128], ["N", 0.7377, 0.3557, 0.5744], ["Hf", 0.181, 0.433, 0.1056], ["Hf", 0.8104, 0.6409, 0.3704], ["Hf", 0.0002, 0.714, 0.1503], ["O", 0.0644, 0.4502, 0.3941], ["Hf", 0.4447, 0.3072, 0.2061], ["Hf", 0.7576, 0.4228, 0.7506], ["O", 0.4394, 0.5739, 0.4639], ["Al", 0.1145, 0.3022, 0.3756], ["N", 0.7639, 0.4683, 0.3717], ["O", 0.2964, 0.5652, 0.9866], ["Hf", 0.7808, 0.989, 0.058], ["Hf", 0.3212, 0.1194, 0.944], ["Hf", 0.6042, 0.4679, 0.4976], ["Hf", 0.9736, 0.8553, 0.5621], ["O", 0.1672, 0.5725, 0.573], ["Hf", 0.7414, 0.9692, 0.7492], ["O", 0.3947, 0.1015, 0.5549], ["O", 0.634, 0.2771, 0.7772], ["O", 0.2944, 0.9551, 0.6802], ["O", 0.0827, 0.1612, 0.2909], ["Hf", 0.6114, 0.2601, 0.9649], ["O", 0.2665, 0.7104, 0.7639], ["O", 0.6159, 0.3643, 0.1288], ["Al", 0.2586, 0.5698, 0.8358], ["O", 0.1197, 0.7691, 0.4784], ["O", 0.659, 0.8486, 0.0729], ["N", 0.0677, 0.9893, 0.6444], ["N", 0.7818, 0.8529, 0.5865], ["O", 0.482, 0.325, 0.5638], ["O", 0.4044, 0.9653, 0.9175], ["O", 0.8933, 0.9737, 0.8695], ["Hf", 0.2818, 0.732, 0.0938], ["O", 0.7475, 0.1663, 0.0316], ["O", 0.549, 0.8997, 0.4428], ["N", 0.9679, 0.6392, 0.9752], ["O", 0.3932, 0.2209, 0.8133], ["Hf", 0.55, 0.8525, 0.9168], ["O", 0.4492, 0.7242, 0.0048], ["O", 0.7745, 0.0049, 0.237], ["N", 0.8273, 0.1243, 0.694], ["Hf", 0.8469, 0.529, 0.0331], ["Hf", 0.2285, 0.8496, 0.362], ["O", 0.9896, 0.2517, 0.8872], ["N", 0.9238, 0.6015, 0.533], ["Hf", 0.0053, 0.5823, 0.7012], ["O", 0.7801, 0.3746, 0.9405], ["Al", 0.0684, 0.6054, 0.4451], ["O", 0.9367, 0.4112, 0.6847], ["O", 0.9698, 0.2476, 0.4534], ["Al", 0.7032, 0.356, 0.2674], ["O", 0.3605, 0.7917, 0.5044], ["O", 0.7371, 0.115, 0.4385], ["Hf", 0.4584, 0.9336, 0.5999], ["N", 0.8282, 0.6394, 0.1799], ["O", 0.9292, 0.8631, 0.06], ["O", 0.562, 0.3409, 0.3472], ["O", 0.6444, 0.012, 0.9087], ["N", 0.3611, 0.7778, 0.2572], ["O", 0.3818, 0.462, 0.1597], ["Hf", 0.7291, 0.9334, 0.4127], ["O", 0.6942, 0.7824, 0.3089], ["O", 0.3555, 0.5053, 0.7265], ["O", 0.2326, 0.2526, 0.478], ["O", 0.9558, 0.0914, 0.105], ["O", 0.6683, 0.6027, 0.012], ["Hf", 0.4981, 0.5495, 0.0471], ["Hf", 0.3285, 0.6361, 0.597], ["Hf", 0.9075, 0.2623, 0.0501], ["Hf", 0.5025, 0.7275, 0.3659], ["N", 0.0181, 0.7709, 0.7388], ["O", 0.655, 0.6496, 0.4911], ["Al", 0.3937, 0.2297, 0.4696], ["Hf", 0.1755, 0.8748, 0.7897], ["O", 0.2142, 0.3123, 0.968], ["Al", 0.1217, 0.3251, 0.8357], ["O", 0.1727, 0.8202, 0.976], ["Hf", 0.9916, 0.1035, 0.7753], ["O", 0.5118, 0.4169, 0.9219], ["O", 0.3929, 0.1752, 0.3175], ["O", 0.8295, 0.6016, 0.7719], ["Al", 0.6814, 0.71, 0.1479], ["Hf", 0.4683, 0.3668, 0.7469], ["O", 0.2441, 0.0711, 0.1227], ["Hf", 0.6832, 0.6952, 0.6791], ["O", 0.228, 0.0199, 0.3987], ["N", 0.1482, 0.0364, 0.8943], ["O", 0.5206, 0.7977, 0.7121], ["O", 0.1285, 0.4824, 0.8098], ["O", 0.1321, 0.8523, 0.2021], ["O", 0.1408, 0.2165, 0.7145], ["O", 0.5974, 0.0369, 0.6584], ["Hf", 0.0972, 0.9793, 0.0599], ["O", 0.2297, 0.3144, 0.2391], ["O", 0.8251, 0.2607, 0.2348], ["O", 0.5585, 0.6284, 0.2154], ["Hf", 0.6902, 0.1851, 0.5993], ["Hf", 0.2092, 0.0975, 0.5882], ["Al", 0.2401, 0.132, 0.273], ["N", 0.7202, 0.7997, 0.8338], ["N", 0.9928, 0.4144, 0.0977], ["O", 0.9897, 0.6781, 0.3275], ["Hf", 0.8987, 0.7762, 0.881], ["O", 0.4602, 0.2005, 0.0555], ["N", 0.6088, 0.5191, 0.6907], ["O", 0.1604, 0.6147, 0.1594], ["Hf", 0.906, 0.1218, 0.3221]]}, "run_times": ["r²SCAN and HSE06 on the channel's crystal in our DFT code (8 atoms): 8 s on 16 vCPUs (Intel Xeon).", "melt, quench and vibrations of the glass with PET-MAD, 6 runs (109 atoms): 2,021 to 3,197 s each on 4 vCPUs (AMD EPYC).", "r²SCAN relaxation of the glass in our DFT code, 6 runs (109 atoms): 165 to 440 s each on 16 vCPUs (AMD EPYC).", "levels of the glass in our DFT code, once with HSE06 and twice with dielectric-dependent PBE0, 6 runs (109 atoms): 573 to 859 s each on 16 vCPUs (AMD EPYC, Intel Xeon).", "melt and quench of the insulator on the channel with PET-MAD, 10 runs (277 atoms): 1,428 to 2,569 s each on 16 vCPUs (AMD EPYC).", "r²SCAN relaxation of the stack in our DFT code, 10 runs (373 atoms): 226 to 657 s each on 16 vCPUs (AMD EPYC, Intel Xeon)."]}